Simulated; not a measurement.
{"formula": "LaAsO3", "space_group": "P2_1/c", "property": "electronic permittivity and Born charges", "method": {"name": "HSE06 perturbation theory, with the ions held, on the structure from r²SCAN", "program": "dft", "known_error": "In our tests of HSE06 on 19 crystals without moments, the electronic permittivity was typically 2% from the measured one, and at worst 35% too low."}, "notes": ["The indices and the reflectance, at normal incidence, hold well below the gap and above the vibrations, and the polarisability is by Clausius and Mossotti's relation. A single permittivity is a mean over directions, and the single index and the reflectance follow from the mean electronic permittivity. The principal indices are listed lowest first, and the birefringence is their spread.", "Tensors have x along a and y in the plane of a and b, and a Born tensor is that of the atom at its site's listed position, with a row for each direction of the field. An element's sites are numbered in the structure's order.", "The structure's stability wasn't tested in HSE06.", "The remaining notes are on the crystal's structure and ground state.", "The gap in r²SCAN is typically 20 to 30% too narrow, by our tests."], "structure": {"cell": {"a": 6.48, "b": 7.035, "c": 8.512, "beta": 128.62}, "sites": [["La", "4e", 0.1473, 0.1443, 0.3708], ["As", "4e", 0.3687, 0.6701, 0.6146], ["O", "4e", 0.086, 0.6762, 0.9774], ["O", "4e", 0.2104, 0.0192, 0.9439], ["O", "4e", 0.3728, 0.6039, 0.816]], "relaxed_in": "r²SCAN", "starting_structure": "a calculated one from the Alexandria database"}, "values": {"electronic_permittivity": 3.99, "refractive_index": 2.0, "principal_refractive_indices": [1.955, 1.999, 2.037], "birefringence": 0.081, "reflectance_below_the_gap": 0.111, "electronic_polarisability_Å3_per_formula_unit": 9.03, "electronic_permittivity_tensor": [[3.83, 0, -0.04], [0, 3.99, 0], [-0.04, 0, 4.14]], "born_charges_e": [{"site": "La", "mean": 4.25, "tensor": [[3.98, -0.27, 0.07], [-0.18, 4.54, 0.15], [0.03, 0.4, 4.23]]}, {"site": "As", "mean": 2.62, "tensor": [[2.09, -0.21, -0.36], [-0.23, 2.59, -0.11], [-0.36, -0.09, 3.18]]}, {"site": "O1", "mean": -2.3, "tensor": [[-2.43, -0.29, -0.07], [-0.61, -2.36, -0.55], [-0.23, -0.35, -2.12]]}, {"site": "O2", "mean": -2.27, "tensor": [[-1.28, -0.31, -0.1], [0.08, -3.08, 0.75], [-0.37, 0.74, -2.46]]}, {"site": "O3", "mean": -2.29, "tensor": [[-2.36, -0.54, 0.46], [-0.62, -1.69, 0.28], [0.93, 0.58, -2.83]]}]}, "ground_state": {"method": "r²SCAN", "program": "dft", "energy_above_hull_meV_per_atom": 0, "magnetic_order": "none"}, "run_times": {"this_property": ["HSE06 single point (20 atoms, 8 k-points): 12 s on 16 vCPUs (AMD EPYC).", "HSE06 DFPT permittivity and Born charges with their ground state (20 atoms, 8 k-points, further k-points of its own for the field's response): 58 s on 16 vCPUs (AMD EPYC).", "Together these used 19 vCPU-minutes."]}}